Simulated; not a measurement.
{"material": "amorphous Si₂₃As₁₇Te₆₀", "nominal_atomic_percent": {"As": 17.0, "Si": 23.0, "Te": 60.0}, "how_its_cells_were_made": "A learned potential (a NEP) cooled 6 melts of about 100 atoms (starting temperature 1200 K) at 0.7 K/ps, under 0.3 GPa, and another, PET-MAD, annealed them. VASP, in r²SCAN+rVV10 without spin, then relaxed each glass's atoms and volume at 0 K. The melts were cooled under a load, which was chosen to bring six trial glasses near their measured densities. So fast a quench leaves more disorder than a real glass has, and the composition may really crystallise or unmix.", "cell": "Number 6 of 6. One cell's values scatter about the glass's.", "atoms_in_the_cell": {"As": 18, "Si": 24, "Te": 62}, "structure": {"method": "A learned potential's quench, last relaxed in r²SCAN+rVV10 by our DFT code.", "cubic_cell_side_angstrom": 15.215, "positions_angstrom": {"As": [[14.62, 13.33, 0.26], [7.54, 0.93, 0.74], [13.3, 0.71, 2.67], [2.92, 8.1, 2.31], [6.86, 13.24, 11.6], [10.09, 8.79, 9.81], [8.1, 10.25, 0.51], [12.08, 6.71, 13.92], [4.46, 10.84, 4.59], [5.07, 12.66, 1.49], [1.7, 10.21, 1.79], [12.21, 7.52, 9.78], [4.18, 0.45, 6.37], [7.69, 3.41, 0.55], [3.37, 4.44, 10.38], [6.7, 10.89, 8.27], [12.44, 15.07, 8.31], [5.11, 8.94, 3.23]], "Si": [[9.56, 8.51, 12.13], [5.75, 3.64, 1.94], [10.89, 3.19, 7.13], [7.74, 11.31, 10.4], [6.44, 3.35, 13.73], [13.67, 6.26, 1.68], [5.45, 1.27, 8.18], [9.77, 6.61, 6.81], [3.91, 4.18, 0.6], [4.98, 3.54, 5.09], [0.04, 7.96, 11.89], [14.7, 14.41, 13.29], [2.33, 2.51, 9.31], [11.53, 0.21, 1.14], [3.2, 11.82, 2.79], [14.94, 0.4, 0.95], [2.38, 1.89, 7.0], [6.25, 13.09, 7.47], [14.05, 1.59, 8.08], [10.96, 8.2, 0.17], [6.23, 12.11, 3.56], [2.72, 6.62, 9.65], [2.14, 8.13, 6.49], [8.8, 0.56, 13.97]], "Te": [[1.4, 13.61, 11.85], [10.81, 10.1, 13.68], [7.66, 1.85, 12.11], [10.28, 11.46, 10.25], [8.47, 8.31, 5.43], [7.13, 9.17, 11.77], [4.5, 7.27, 6.18], [4.63, 6.52, 15.0], [5.94, 5.44, 3.7], [14.74, 9.08, 14.15], [14.65, 5.53, 11.51], [2.49, 3.76, 5.31], [9.04, 10.54, 6.9], [1.8, 13.73, 3.66], [0.34, 12.23, 6.39], [9.55, 3.27, 9.25], [7.49, 15.04, 8.58], [9.78, 6.08, 12.83], [1.82, 4.45, 12.48], [0.89, 6.47, 7.93], [14.1, 5.11, 3.91], [14.28, 9.8, 6.7], [8.82, 13.31, 13.41], [1.0, 8.32, 4.27], [9.7, 4.55, 5.34], [4.1, 2.42, 14.01], [13.86, 9.43, 10.36], [5.42, 10.14, 0.77], [12.21, 7.29, 7.07], [4.14, 1.02, 10.33], [14.89, 1.63, 13.96], [1.66, 4.16, 1.68], [12.05, 4.74, 0.48], [2.04, 10.22, 7.88], [12.03, 13.01, 0.68], [3.47, 13.71, 13.73], [5.03, 11.68, 12.67], [11.99, 10.74, 5.22], [8.52, 11.29, 2.9], [6.08, 3.6, 7.4], [11.59, 0.73, 10.7], [5.55, 1.66, 3.48], [12.86, 13.66, 11.71], [11.13, 1.51, 14.19], [12.32, 3.1, 3.33], [0.09, 1.85, 10.25], [8.57, 7.71, 0.94], [0.61, 6.52, 0.34], [3.73, 13.34, 7.49], [8.95, 6.06, 9.16], [0.28, 0.7, 6.23], [10.88, 0.77, 6.44], [13.05, 13.23, 5.08], [13.25, 3.94, 7.57], [6.11, 5.65, 12.76], [9.41, 0.48, 2.52], [12.57, 8.54, 2.11], [2.49, 8.33, 11.53], [7.16, 13.81, 5.19], [2.13, 0.52, 1.73], [4.89, 7.71, 8.85], [1.82, 10.69, 14.41]]}}, "density": {"method": "The volume that VASP's r²SCAN+rVV10 gave after the learned potential's quench.", "known_error": "It was about 4% under the measured density in 32 chalcogenide glasses and films.", "g_per_cm3": 4.68}, "thermal_conductivity": {"method": "Calculated by the harmonic theory of Allen and Feldman, in r²SCAN+rVV10 without spin, by our plane-wave PAW DFT code. That relaxed the cell's atoms again at its volume, to 0.003 eV/Å, and found its force constants by perturbation theory, at 300 eV and Γ. They were interpolated to 4×4×4 wavevectors, with the long-ranged forces of the Born charges. A mode's diffusivity sums its couplings to the others by the heat flux, and we gave that sum's delta function a Gaussian's standard deviation of 0.33 meV, which is four spacings of the lower half of the modes. The modes have Bose–Einstein statistics, and the structure is frozen at every temperature. Anharmonicity, the long free paths of sound waves, any electrons' heat and a film's interfaces are left out.", "known_error": "It usually reads low, and it failed its check on changes. For about 35 chalcogenide glasses and films at room temperature, it gave a median of about 0.75 of the measured value, and 0.6 to 1.15 for eight in ten. Most bulk selenides read about 0.7, as did Ge₂Sb₂Te₅, the best-measured film, while one laboratory's films and two Te-rich glasses mostly read high. It followed the changes among bulk Ge–Ga–Se glasses, but among like tellurides it did worse than assuming none. Other temperatures are unchecked, and many such glasses soften or crystallise below 600 K.", "at_300_k_w_per_m_k": 0.111, "along_x_y_and_z_at_300_k_w_per_m_k": [0.114, 0.11, 0.109], "by_temperature_w_per_m_k": {"100 K": 0.102, "150 K": 0.107, "200 K": 0.109, "250 K": 0.11, "300 K": 0.111, "400 K": 0.112, "500 K": 0.112, "600 K": 0.113}}, "dielectric_response": {"method": "Perturbation theory in r²SCAN+rVV10 by our DFT code, on one shifted k-point, with the ions' part from the harmonic modes at Γ. One soft mode can dominate that part in a cell.", "known_error": "These weren't checked against measurements, and defect levels in a quenched cell's gap can inflate them. In 99 chalcogenide cells the electronic constant was a median 6% above that of a method in VASP, and the static one 9%. In this cell, the program warned that the k-points may be too few for this response.", "electronic_dielectric_constant": 11.4, "static_dielectric_constant": 15.9, "mean_born_charges_e": {"As": 0.02, "Si": 1.72, "Te": -0.67}}, "run_times": ["r²SCAN+rVV10 relaxation, perturbation theory with a field and Allen–Feldman sums in our DFT code (104 atoms): 2,832 s on 16 vCPUs (AMD EPYC)."]}